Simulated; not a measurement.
{"material": "TiN(001) on Sn-ended SrSnO₃(010) (orthorhombic perovskite structure)", "family": "metal films on ceramics with which they would react", "design": {"metal": "TiN(001)", "substrate": "SrSnO3(010):Sn"}, "interface": "TiN(001) on Sn-ended SrSnO₃(010) (orthorhombic perovskite structure)", "metal_structure": "rock salt", "model": "A clean film on a clean face, at 0 K. It is strained to a common cell with at least six of its atoms to a layer, and never to a smaller one or a multiple of that, even where the two lattices match, so it usually meets the face at many different sites. The work of adhesion is the work to part them, or twice the metal's surface energy if that is less. The contact angle follows from it by the Young–Dupré equation.", "method": "r²SCAN+rVV10 with PAW at 450 eV, in the DFT code. The learned potential PET-MAD searched for the face's reconstruction and the film's placing, and DFT relaxed the lowest that it found, with the ceramic's lower half held and the film's outer layers rigid. There is no dipole correction. The metal's surface energy is for the film's own strain, by r²SCAN+rVV10, with its own PAW datasets and a smooth cutoff centred on 510 eV. The crystal was strained in the plane as the film is, and its planes' spacing was relaxed. A slab of eight such planes, with one cell in the plane and so no room to reconstruct, was relaxed, and counted from that crystal. With no strain that method gives 1.77 J/m², against 1.78 at 450 eV in the DFT code. Each material's crystal, the ceramic's surface energy and an insulator's band edges were calculated once beforehand, and aren't among this design's timed runs. The crystals and edges are from the DFT code, and a surface energy whose method isn't given above is from the DFT code.", "check_against_measurements": {"summary": "This method failed its check. On 45 pairs that would react, changes in the work of adhesion were 1.3 J/m² from those of liquid drops, mostly read at second hand, where 0.45 was allowed and predicting none gives 0.94. Under half of the large changes had the right sign. The drops' works were divided by 0.78, for temperature. A real drop lies on the products of its reaction, while this film lies on the unreacted crystal. The angle was not scored, and the height and any barrier are unchecked.", "properties": {}}, "warnings": ["This face's ending names its highest atoms, or an ionic crystal's highest cation, which needn't make up its whole outer plane.", "A barrier below about 1 eV may be no barrier at all, since r²SCAN's Fermi level stops near its own conduction edge, which lies up to 0.8 eV below HSE06's.", "The film is perfectly ordered, and none of its elements is let gather at a face. Its contact angle is only formal."], "caution": "Some of these results are doubtful; see the notes after them.", "work_of_adhesion_J_per_m2": 2.42, "work_to_part_J_per_m2": 2.42, "work_to_part_before_sides_relax_J_per_m2": 2.71, "work_to_part_by_PET_MAD_J_per_m2": 2.0, "given_back_as_sides_relax_J_per_m2": {"film": 0.16, "ceramic": 0.13}, "contact_angle_degrees": 53, "metal_surface_energy_J_per_m2": 1.51, "ceramic_surface_energy_mean_of_both_faces_J_per_m2": 1.5, "first_layer_above_highest_ceramic_atom_angstrom": 2.11, "first_layer_to_nearest_ceramic_atom": {"N–Sr": {"least_angstrom": 4.4, "mean_angstrom": 4.7, "film_atoms": 4, "film_atoms_near_the_least": 2, "near_means_within_angstrom": 0.35}, "N–O": {"least_angstrom": 2.82, "mean_angstrom": 2.9, "film_atoms": 4, "film_atoms_near_the_least": 4, "near_means_within_angstrom": 0.35}, "N–Sn": {"least_angstrom": 2.22, "mean_angstrom": 2.99, "film_atoms": 4, "film_atoms_near_the_least": 2, "near_means_within_angstrom": 0.35}, "Ti–Sr": {"least_angstrom": 4.76, "mean_angstrom": 4.77, "film_atoms": 4, "film_atoms_near_the_least": 4, "near_means_within_angstrom": 0.35}, "Ti–O": {"least_angstrom": 2.14, "mean_angstrom": 2.29, "film_atoms": 4, "film_atoms_near_the_least": 4, "near_means_within_angstrom": 0.35}, "Ti–Sn": {"least_angstrom": 3.12, "mean_angstrom": 3.14, "film_atoms": 4, "film_atoms_near_the_least": 4, "near_means_within_angstrom": 0.35}}, "in_the_top_angstrom_of_a_cell_of_the_bare_face": "4 O and 2 Sn", "area_angstrom2": 32.6, "film_principal_strains": [-0.0439, -0.0455], "angle_as_laid_between_film_shortest_in_plane_bond_and_face_shortest_repeat_degrees": 44.9, "k_mesh": [5, 5, 1], "electron_barrier_with_HSE06_edges_eV": -0.37, "ceramic_HSE06_gap_on_its_mesh_eV": 3.64, "barrier_range_over_the_middle_atoms_eV": 0.33, "barrier_definition": "The bulk's HSE06 conduction edge, lined up on the electrostatic potential at the slab's middle atoms, less the slab's r²SCAN+rVV10 Fermi level. The range is the span of those atoms' line-ups. That span is between single sites of a thin, relaxed slab, and isn't the mean's error. In 173 test designs the innermost atoms alone moved the mean by at most about 0.25 eV.", "bulk_HSE06_and_r2SCAN_edges_seconds_on_16_CPUs": 79, "crystals": ["SrSnO₃ is indexed in Pnma, with a = 5.713 Å, b = 8.066 Å, c = 5.703 Å, as DFT relaxed it. It started from the Crystallography Open Database's entry 9014162, which PET-MAD relaxed first."], "structure_relaxed_by_PET_MAD": {"cell_angstrom": [[5.703, 0.0, 0.0], [0.0, 5.713, 0.0], [0.0, 0.0, 34.008]], "elements": ["Sr", "Sr", "O", "O", "O", "O", "Sn", "Sn", "O", "O", "Sr", "Sr", "O", "O", "O", "O", "Sn", "Sn", "O", "O", "Sr", "Sr", "O", "O", "O", "O", "Sn", "Sn", "O", "O", "Sr", "Sr", "O", "O", "O", "O", "Sn", "Sn", "O", "O", "Ti", "Ti", "Ti", "Ti", "N", "N", "N", "N", "Ti", "Ti", "Ti", "Ti", "N", "N", "N", "N", "Ti", "Ti", "Ti", "Ti", "N", "N", "N", "N", "Ti", "Ti", "Ti", "Ti", "N", "N", "N", "N"], "positions_angstrom": [[2.941, 0.195, 5.661], [5.611, 3.051, 5.661], [3.144, 2.762, 5.5], [5.408, 5.619, 5.5], [1.687, 4.556, 7.308], [1.162, 1.699, 7.308], [2.841, 2.872, 7.51], [0.008, 0.015, 7.51], [4.032, 1.195, 7.791], [4.521, 4.052, 7.792], [2.874, 5.556, 9.565], [5.68, 2.699, 9.565], [2.492, 2.936, 9.552], [0.359, 0.08, 9.552], [4.472, 4.092, 11.308], [4.083, 1.236, 11.308], [0.0, 0.0, 11.568], [2.852, 2.857, 11.568], [1.236, 1.616, 11.854], [1.615, 4.473, 11.854], [2.814, 0.155, 13.547], [0.037, 3.012, 13.546], [3.225, 2.785, 13.629], [5.33, 5.64, 13.629], [1.653, 4.533, 15.447], [1.198, 1.676, 15.446], [2.864, 2.876, 15.622], [5.69, 0.019, 15.623], [4.092, 1.267, 16.006], [4.463, 4.124, 16.006], [2.86, 5.601, 17.649], [5.695, 2.744, 17.65], [2.526, 2.921, 17.693], [0.325, 0.062, 17.693], [4.286, 4.256, 19.752], [4.273, 1.402, 19.739], [0.017, 5.688, 19.669], [2.836, 2.831, 19.669], [1.416, 1.419, 19.987], [1.44, 4.278, 19.987], [1.427, 1.415, 22.088], [1.431, 4.271, 22.09], [4.279, 1.412, 22.127], [4.281, 4.268, 22.121], [2.858, -0.015, 22.119], [2.862, 2.84, 21.941], [-0.004, -0.015, 21.94], [0.0, 2.842, 22.119], [2.851, 2.84, 24.209], [2.852, -0.017, 24.246], [0.003, 2.84, 24.246], [0.003, -0.017, 24.208], [1.428, 1.41, 24.236], [1.429, 4.268, 24.236], [4.28, 1.411, 24.228], [4.28, 4.267, 24.227], [1.429, 1.412, 26.396], [1.429, 4.269, 26.396], [4.28, 1.412, 26.396], [4.28, 4.269, 26.396], [2.854, -0.016, 26.396], [2.854, 2.84, 26.396], [0.003, -0.016, 26.396], [0.003, 2.84, 26.396], [2.854, 2.84, 28.508], [2.854, -0.016, 28.508], [0.003, 2.84, 28.508], [0.003, -0.016, 28.508], [1.429, 1.412, 28.508], [1.429, 4.269, 28.508], [4.28, 1.412, 28.508], [4.28, 4.269, 28.508]]}, "structure_relaxed_by_DFT": {"cell_angstrom": [[5.703, 0.0, 0.0], [0.0, 5.713, 0.0], [0.0, 0.0, 34.008]], "elements": ["Sr", "Sr", "O", "O", "O", "O", "Sn", "Sn", "O", "O", "Sr", "Sr", "O", "O", "O", "O", "Sn", "Sn", "O", "O", "Sr", "Sr", "O", "O", "O", "O", "Sn", "Sn", "O", "O", "Sr", "Sr", "O", "O", "O", "O", "Sn", "Sn", "O", "O", "Ti", "Ti", "Ti", "Ti", "N", "N", "N", "N", "Ti", "Ti", "Ti", "Ti", "N", "N", "N", "N", "Ti", "Ti", "Ti", "Ti", "N", "N", "N", "N", "Ti", "Ti", "Ti", "Ti", "N", "N", "N", "N"], "positions_angstrom": [[2.941, 0.195, 5.661], [5.611, 3.051, 5.661], [3.144, 2.762, 5.5], [5.408, 5.619, 5.5], [1.687, 4.556, 7.308], [1.162, 1.699, 7.308], [2.841, 2.872, 7.51], [0.008, 0.015, 7.51], [4.032, 1.195, 7.791], [4.521, 4.052, 7.792], [2.874, 5.556, 9.565], [5.68, 2.699, 9.565], [2.492, 2.936, 9.552], [0.359, 0.08, 9.552], [4.472, 4.092, 11.308], [4.083, 1.236, 11.308], [0.0, 0.0, 11.568], [2.852, 2.857, 11.568], [1.236, 1.616, 11.854], [1.615, 4.473, 11.854], [2.818, 0.159, 13.589], [0.033, 3.015, 13.589], [3.224, 2.784, 13.603], [5.33, 5.643, 13.603], [1.646, 4.515, 15.395], [1.204, 1.658, 15.399], [2.861, 2.869, 15.617], [5.692, 0.011, 15.617], [4.065, 1.228, 15.945], [4.488, 4.085, 15.943], [2.862, 5.612, 17.706], [5.69, 2.754, 17.705], [2.527, 2.906, 17.654], [0.324, 0.042, 17.654], [4.285, 4.246, 19.641], [4.268, 1.39, 19.625], [0.016, 5.679, 19.643], [2.835, 2.822, 19.643], [1.418, 1.406, 19.901], [1.432, 4.262, 19.902], [1.425, 1.403, 22.038], [1.427, 4.26, 22.038], [4.277, 1.402, 22.07], [4.278, 4.259, 22.064], [2.855, -0.025, 22.101], [2.86, 2.83, 21.861], [-0.009, -0.026, 21.861], [-0.004, 2.831, 22.101], [2.849, 2.832, 24.087], [2.848, -0.024, 24.206], [0.003, 2.832, 24.206], [0.003, -0.025, 24.087], [1.426, 1.404, 24.183], [1.426, 4.26, 24.184], [4.278, 1.404, 24.173], [4.278, 4.26, 24.171], [1.426, 1.405, 26.348], [1.426, 4.261, 26.348], [4.278, 1.405, 26.348], [4.278, 4.261, 26.348], [2.852, -0.024, 26.348], [2.852, 2.833, 26.348], [0.0, -0.024, 26.348], [0.0, 2.833, 26.348], [2.852, 2.833, 28.461], [2.852, -0.024, 28.461], [0.0, 2.833, 28.461], [0.0, -0.024, 28.461], [1.426, 1.405, 28.461], [1.426, 4.261, 28.461], [4.278, 1.405, 28.461], [4.278, 4.261, 28.461]]}, "notes_on_the_results": {"warnings": ["To fit the cell, the film's area is reduced by over 5%. The metal's surface energy is that strained film's. The comparison with measurements used unstrained ones, so it doesn't test this one.", "The work to part, the contact angle and any cap on the work of adhesion are the strained film's too. A thick film or a drop would shed the strain, and its values would need a less strained cell.", "By PET-MAD's energies of known phases, these two would react, by 0.15 eV an atom. This is their contact before any new phase has grown."]}, "run_times": ["search of a film's placings with PET-MAD (72 atoms): 52 s on 16 vCPUs (AMD EPYC).", "r²SCAN+rVV10 relaxation of a slab, 5 runs (32 to 72 atoms): 42 to 206 s each on 16 vCPUs (AMD EPYC).", "r²SCAN+rVV10 levels of a slab (72 atoms): 111 s on 16 vCPUs (AMD EPYC).", "r²SCAN+rVV10 relaxation of a metal's crystal and slab, 2 runs (16 atoms): 81 to 110 s each on 16 vCPUs (AMD EPYC, Intel Xeon)."]}